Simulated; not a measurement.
{"formula": "Ti8O15", "space_group": "P-1", "property": "surface energy and band edges", "of": {"face": "(1 0 3)", "termination": "half a plane of O, with O at 0.23 Å beneath it as cut"}, "method": {"name": "r²SCAN+U (U = 1.4 eV on Ti) on a slab", "program": "dft"}, "notes": ["Those differ slightly, which adds to the error of any difference between the runs, and can by itself fail a check.", "The cut leaves half of one plane on each side, and a face that ends in a whole plane can have very different values.", "The cut breaks 13.8 Ti–O (1.83 to 2.24 Å) bonds per nm², for the two new faces together.", "With a U, the d or f electrons at a face may have several states, and no other was sought.", "The slab is bare and stoichiometric. A learned potential (PET-OMat) chose its cut and starting positions, from which r²SCAN+U relaxed it, with its middle held.", "The remaining notes are on the crystal's structure and ground state.", "r²SCAN+U can choose the wrong magnetic order, or give one to a crystal that really has none.", "A U can give moments to a compound with one d electron that really has none, as it does the metal SrVO₃, and VO₂, whose ions really pair."], "caution": "Some of these results are doubtful; see the notes after them.", "values": {"surface_energy_J_per_m2": null, "ionisation_energy_eV": null, "electron_affinity_eV": null}, "structure": {"cell": {"a": 5.562, "b": 7.135, "c": 13.422, "alpha": 100.69, "beta": 96.26, "gamma": 108.39}, "sites": [["Ti", "2i", 0.0088, 0.3121, 0.3084], ["Ti", "2i", 0.0313, 0.8199, 0.3134], ["Ti", "2i", 0.2697, 0.2775, 0.9519], ["Ti", "2i", 0.274, 0.7748, 0.9489], ["Ti", "2i", 0.327, 0.3924, 0.5628], ["Ti", "2i", 0.3278, 0.894, 0.5682], ["Ti", "2i", 0.3577, 0.5361, 0.1819], ["Ti", "2i", 0.3593, 0.0328, 0.1759], ["O", "2i", 0.0021, 0.6453, 0.8376], ["O", "2i", 0.0482, 0.2802, 0.4455], ["O", "2i", 0.068, 0.858, 0.0514], ["O", "2i", 0.085, 0.4452, 0.653], ["O", "2i", 0.1064, 0.0654, 0.2573], ["O", "2i", 0.2319, 0.1416, 0.611], ["O", "2i", 0.2663, 0.7671, 0.218], ["O", "2i", 0.2829, 0.326, 0.8216], ["O", "2i", 0.3001, 0.9299, 0.4219], ["O", "2i", 0.3073, 0.5495, 0.0258], ["O", "2i", 0.3506, 0.8553, 0.7173], ["O", "2i", 0.3788, 0.4815, 0.3124], ["O", "2i", 0.409, 0.2627, 0.1074], ["O", "2i", 0.4217, 0.0587, 0.9218], ["O", "2i", 0.4292, 0.6519, 0.524]], "relaxed_in": "r²SCAN+U (U = 1.4 eV on Ti)", "starting_structure": "a measured one from the Crystallography Open Database", "slab": {"atoms": 276, "thickness_A": 18.4, "surface_cell": {"a": 7.13, "b": 22.53, "gamma": 82.9}}}, "ground_state": {"method": "r²SCAN+U", "program": "dft", "energy_above_hull_meV_per_atom": 5, "magnetic_order": "antiferromagnetic", "kind_of_order_is_decided_in_this_method": false}, "notes_on_the_results": {"notes": ["The slab, or the cell that it's set against, may not have kept the crystal's state of spins and orbitals. So its figures are unreliable, and none is given as a value.", "The remaining notes are on the crystal's structure and ground state.", "Against the structure on which the magnetic orders were first compared, the lowest one's relaxation shifts atoms by up to 0.10 Å."], "on_the_method": {"known_error": "None applies, since it gives no value."}}, "run_times": {"this_property": ["The learned potential PET-OMat, first guess at the structure, which DFT may not use (46 atoms): 13 s on 4 vCPUs (AMD EPYC).", "The learned potential PET-OMat, screening and relaxations of candidate slabs, 5 runs: from 8 s (at most 96 atoms) to 8.9 min (at most 200 atoms, 7 faces) on 16 vCPUs (Intel Xeon), summing to 26 min.", "r²SCAN+U relaxation in a fixed cell, 6 runs (spin-polarised, cell with vacuum): from 2.7 min (46 atoms, 16 k-points, 8 steps) to 25 min (184 atoms, 4 k-points, 10 steps) on 16 vCPUs (AMD EPYC), summing to 72 min.", "r²SCAN+U relaxation in a fixed cell, 3 runs (276 atoms, 4 k-points, spin-polarised, cell with vacuum): from 14 min (8 steps) to 55 min (31 steps) on 32 vCPUs (AMD EPYC), summing to 84 min.", "r²SCAN+U single point, 6 runs (spin-polarised, cell with vacuum): from 6.8 min (184 atoms, 8 k-points) to 41 min (276 atoms, 8 k-points) on 32 vCPUs, summing to 2.1 h.", "r²SCAN+U single point, 9 runs (spin-polarised): from 29 s (46 atoms, 9 k-points, cell with vacuum) to 5.4 min (92 atoms, 24 k-points, cell with vacuum) on 16 vCPUs (AMD EPYC), summing to 21 min.", "r²SCAN+U single point with band energies, 3 runs (276 atoms, spin-polarised, cell with vacuum): from 46 min to 80 min (both of those: 8 k-points, bands at 11 k-points) on 32 vCPUs (Intel Xeon), summing to 3.1 h.", "r²SCAN+U single point with band energies, 4 runs (spin-polarised): from 29 s (46 atoms, 18 k-points, bands at 1 k-point) to 11 min (92 atoms, 24 k-points, bands at 29 k-points, cell with vacuum) on 16 vCPUs (AMD EPYC), summing to 21 min.", "r²SCAN+U relaxation in a fixed cell, with its SCF unconverged (184 atoms, 4 k-points, spin-polarised, cell with vacuum): 36 min on 32 vCPUs (Intel Xeon).", "r²SCAN+U relaxation in a fixed cell, out of memory (184 atoms, 4 k-points, spin-polarised, cell with vacuum): 25 s on 32 vCPUs (AMD EPYC).", "r²SCAN+U relaxation in a fixed cell (184 atoms, 4 k-points, spin-polarised, cell with vacuum, 16 steps): 5.6 h on 32 vCPUs (Intel Xeon).", "HSE06 single point with band energies (46 atoms, 18 k-points, bands at 5 k-points, spin-polarised): 2.8 min on 32 vCPUs (AMD EPYC).", "HSE06 single point, 2 runs (46 atoms, 9 k-points, spin-polarised, cell with vacuum): 32 to 49 min each on 16 vCPUs (AMD EPYC).", "Together these used 469 vCPU-hours.", "These runs were for 5 cuts of its faces together."]}}